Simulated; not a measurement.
{"formula": "Cr3GeN", "space_group": "P-42_1m", "property": "relaxed structure and formation energy", "method": {"name": "r²SCAN", "program": "dft", "known_error": "On magnetic metals in our tests, it missed measured formation enthalpies by 0.08 eV per atom and volumes by 2% on average."}, "notes": ["A learned potential took the relaxation's first steps, and DFT finished it. No distortion of lower symmetry was looked for, except any that an order of spins or orbitals brings, so the crystal may be unstable against one.", "The hull is built from a list of measured and predicted phases of these elements, in the same method. Most of those were relaxed by a learned potential and then loosely by DFT, which in a few left the potential's cell as it was.", "In our tests the cohesive energies of 22 transition metals missed by 0.4 eV per atom on average, and a compound carries its elements' errors in proportion.", "The states at the Fermi level are averaged over about 0.1 eV.", "A label such as Cr1 counts that element's sites, in the structure's order.", "A real form can lie above another if it is made at high pressure or temperature. DFT can also misrank two forms, as r²SCAN puts rutile above anatase, and hcp Co above bcc.", "r²SCAN can give a metal moments that are too large, or that the real one lacks, and can choose the wrong order.", "r²SCAN's large moments on Cr made several metals' volumes over 5% too large in our tests.", "r²SCAN puts the magnetic metals Cr, Fe and Co too low in energy beside many of their compounds, so this crystal's energy above the hull may be too high."], "caution": "Some of these results are doubtful; see the notes after them.", "values": {"formation_energy_eV_per_atom": -0.318, "energy_above_hull_meV_per_atom": 33, "cohesive_energy_eV_per_atom": 4.14, "band_gap_eV": 0.0, "states_at_fermi_level_per_eV_per_atom": 0.47, "unenhanced_sommerfeld_coefficient_mJ_per_K2_per_mol_of_atoms": 1.11, "density_g_per_cm3": 6.41, "volume_Å3_per_atom": 12.57, "magnetic_order": "antiferromagnetic", "kind_of_order_is_decided_in_this_method": true, "net_moment_μB_per_formula_unit": 0.0, "dimensions_of_bonding": 3, "is_polar": false, "nearest_neighbours_Å": {"Cr–N": 2.01, "Cr–Ge": 2.58}, "neighbours": {"Cr1": "2 N at 2.02 Å (180° apart), 8 Cr (4 at 2.65 and 4 at 3.03 Å) and 4 Ge at 2.80 Å", "Cr2": "2 N at 2.01 Å (158° apart), 3 Ge (1 at 2.58, 1 at 2.68 and 1 at 2.74 Å) and 8 Cr (2 at 2.65, 4 at 2.87 and 2 at 3.03 Å)", "Ge": "10 Cr at 2.58 to 2.80 Å", "N": "6 Cr (4 at 2.01 and 2 at 2.02 Å) [NCr₆ octahedron, angles 82 to 98°]"}, "shortest_distances_of_other_pairs_Å": {"Ge–Ge": 3.97}, "lowest_mixture_of_other_formulas": [{"formula": "Cr5Ge3", "space_group": "I4/mcm", "share_of_atoms": 0.533, "formation_energy_eV_per_atom": -0.012, "structure_is_from": "the Materials Project"}, {"formula": "CrN", "space_group": "Fm-3m", "share_of_atoms": 0.4, "formation_energy_eV_per_atom": -0.862, "structure_is_from": "the Materials Project"}, {"formula": "Cr", "share_of_atoms": 0.067}], "energy_above_that_mixture_meV_per_atom": 33}, "measured": ["Measured at an unlisted temperature: a = 5.375 Å and c = 4.012 Å (Monatshefte für Chemie 100, 1471, 1969; COD 1534296). The relaxed volume is 8.4% larger. In the measured cell, the relaxed fractional coordinates put every atom within 0.08 Å of its measured place.", "Measured: volume 11.59 Å³/atom (diffraction)."], "structure": {"cell": {"a": 5.583, "c": 4.032}, "sites": [["Cr", "2a", 0, 0, 0], ["Cr", "4e", 0.2135, 0.7135, 0.4344], ["Ge", "2c", 0, 0.5, 0.9505], ["N", "2b", 0, 0, 0.5]], "relaxed_in": "r²SCAN", "before_relaxation": {"source": "a measured one from the Crystallography Open Database", "space_group": "P-42_1m", "cell": {"a": 5.375, "c": 4.012}, "sites": [["Cr", "2a", 0, 0, 0], ["Cr", "4e", 0.2041, 0.7041, 0.4345], ["Ge", "2c", 0, 0.5, 0.952], ["N", "2b", 0, 0, 0.5]]}}, "notes_on_the_results": {"notes": ["Its volume ends 8% larger than in the measured structure from which it began, which is beyond the usual error.", "The formation energy is relative to antiferromagnetic bcc Cr, diamond Ge and N₂ molecules.", "Another structure of this formula, one built by analogy with a form of V₃GeN, in space group Cmcm, lies 17 meV per atom below the crystal. That structure has a formation energy of −0.334 eV per atom and 12.3 Å³ per atom, and is listed with 10 atoms in its primitive cell. On its own mesh of k-points, that structure's gap is zero in r²SCAN (a full calculation may find another magnetic order, and a gap that differs by about 1 eV)."]}, "run_times": {"relaxation_and_ground_state": ["r²SCAN single point, 14 runs (10 atoms): from 10 s (350 k-points, light settings) to 81 s (768 k-points, spin-polarised) on 4 vCPUs (AMD EPYC), summing to 9.1 min.", "r²SCAN single point, 21 runs (spin-polarised): from 9 s (20 atoms, 150 k-points, light settings) to 75 s (20 atoms, 192 k-points, light settings) on 16 vCPUs, summing to 12 min.", "r²SCAN relaxation, 7 runs (spin-polarised): from 60 s (10 atoms, 300 k-points, 4 steps) to 13 min (10 atoms, 300 k-points, 11 steps) on 16 vCPUs, summing to 44 min.", "r²SCAN single point with band energies (20 atoms, 384 k-points, bands at 108 k-points, spin-polarised): 3.0 min on 16 vCPUs (AMD EPYC).", "Together these used 16 vCPU-hours."]}}